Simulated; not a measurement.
{"formula": "Nb2IrSi2", "space_group": "C2/m", "property": "relaxed structure and formation energy", "method": {"name": "r²SCAN", "program": "dft", "known_error": "On alloys and other crystals with few anions or none in our tests, it missed measured formation enthalpies by 0.05 eV per atom and volumes by 1.5% on average. Its competing phases and elements may have used any of our builds. Put on one zero, their energies agreed within 0.13 meV per atom in nine of ten, but about one magnetic run in fifty ended in another state."}, "notes": ["A learned potential took the relaxation's first steps, and DFT finished it. No distortion of lower symmetry was looked for, except any that an order of spins or orbitals brings, so the crystal may be unstable against one.", "The values with spin–orbit coupling rest on a further run, with no atom moved. All the others leave it out.", "The hull is built from a list of measured and predicted phases of these elements, in the same method. Most of those were relaxed by a learned potential and then loosely by DFT, which in a few left the potential's cell as it was.", "In our tests the cohesive energies of 22 transition metals missed by 0.4 eV per atom on average, and a compound carries its elements' errors in proportion.", "The states at the Fermi level are averaged over about 0.1 eV.", "A label such as Nb1 counts that element's sites, in the structure's order.", "The formation energy is relative to bcc Nb, fcc Ir and diamond Si.", "Our list of phases has no other structure of this formula, so none was compared."], "values": {"formation_energy_eV_per_atom": -0.733, "energy_above_hull_meV_per_atom": 88, "cohesive_energy_eV_per_atom": 6.6, "band_gap_eV": 0.0, "states_at_fermi_level_per_eV_per_atom": 0.36, "unenhanced_sommerfeld_coefficient_mJ_per_K2_per_mol_of_atoms": 0.86, "density_g_per_cm3": 9.45, "volume_Å3_per_atom": 15.26, "magnetic_order": "none", "formation_energy_with_spin_orbit_eV_per_atom": -0.726, "band_gap_with_spin_orbit_eV": 0.0, "states_at_fermi_level_with_spin_orbit_per_eV_per_atom": 0.37, "dimensions_of_bonding": 3, "is_polar": false, "nearest_neighbours_Å": {"Ir–Si": 2.33, "Nb–Si": 2.63}, "neighbours": {"Nb1": "6 Si (2 at 2.63, 2 at 2.66 and 2 at 2.81 Å), 4 Ir (2 at 2.89, 1 at 2.90 and 1 at 3.06 Å) and 5 Nb at 3.18 to 3.53 Å [1 more Si at 3.51 Å]", "Nb2": "6 Si at 2.64 to 2.92 Å, 2 Ir at 2.99 Å and 7 Nb at 3.23 to 3.53 Å", "Ir": "4 Si (2 at 2.33, 1 at 2.38 and 1 at 2.39 Å), 6 Nb at 2.89 to 3.06 Å and 2 Ir at 2.93 Å", "Si1": "3 Ir (2 at 2.33 and 1 at 2.38 Å), 1 Si at 2.35 Å and 5 Nb (2 at 2.66, 1 at 2.67 and 2 at 2.81 Å)", "Si2": "1 Ir at 2.39 Å, 1 Si at 2.40 Å and 7 Nb at 2.63 to 2.92 Å"}, "lowest_mixture_of_other_formulas": [{"formula": "NbIrSi", "space_group": "Pnma", "share_of_atoms": 0.6, "formation_energy_eV_per_atom": -0.933, "structure_is_from": "the Materials Project"}, {"formula": "Nb5Si3", "space_group": "I4/mcm", "share_of_atoms": 0.229, "formation_energy_eV_per_atom": -0.738, "structure_is_from": "the Materials Project"}, {"formula": "NbSi2", "space_group": "P6_422", "share_of_atoms": 0.171, "formation_energy_eV_per_atom": -0.535, "structure_is_from": "the Materials Project"}], "energy_above_that_mixture_meV_per_atom": 88}, "structure": {"cell": {"a": 10.043, "b": 3.79, "c": 9.169, "beta": 119}, "sites": [["Nb", "4i", 0.021, 0, 0.1834], ["Nb", "4i", 0.188, 0, 0.5992], ["Ir", "4i", 0.2865, 0, 0.1365], ["Si", "4i", 0.3664, 0, 0.9303], ["Si", "4i", 0.4733, 0, 0.614]], "relaxed_in": "r²SCAN", "before_relaxation": {"source": "a calculated one from the Alexandria database", "space_group": "C2/m", "cell": {"a": 10.068, "b": 3.836, "c": 9.181, "beta": 118.91}, "sites": [["Nb", "4i", 0.0204, 0, 0.184], ["Nb", "4i", 0.1876, 0, 0.5986], ["Ir", "4i", 0.2862, 0, 0.1362], ["Si", "4i", 0.3661, 0, 0.9286], ["Si", "4i", 0.4717, 0, 0.6135]]}}, "notes_on_the_results": {"notes": ["No lower state came from starting with parallel spins."]}, "run_times": {"relaxation_and_ground_state": ["The learned potential PET-MAD, first guess at the structure, which DFT may not use (10 atoms): 14 s on 4 vCPUs (AMD EPYC).", "r²SCAN single point, 2 runs (10 atoms): 10 s (240 k-points, light settings) and 14 s (72 k-points, spin-polarised) on 4 vCPUs (Intel Xeon).", "r²SCAN single point, 3 runs (10 atoms): from 7 s (675 k-points) to 8 s (240 k-points, spin-polarised, light settings) on 16 vCPUs (AMD EPYC), summing to 23 s.", "r²SCAN relaxation (10 atoms, 280 k-points, 6 steps): 9 s on 16 vCPUs (AMD EPYC).", "r²SCAN single point with band energies (10 atoms, 300 k-points, bands at 432 k-points): 15 s on 16 vCPUs (AMD EPYC).", "r²SCAN single point with density of states (10 atoms, 144 k-points, 1,152-point k-mesh for the density of states): 8 s on 16 vCPUs (AMD EPYC).", "r²SCAN+SOC single point with density of states (10 atoms, 144 k-points, 1,152-point k-mesh for the density of states): 31 s on 16 vCPUs (AMD EPYC).", "Together these used 25 vCPU-minutes."]}}